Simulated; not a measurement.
{"formula": "CoIr", "space_group": "Pmma", "property": "plasma frequency and Fermi velocity", "method": {"name": "r²SCAN", "program": "The DFT code and BoltzTraP2 26.3.1", "known_error": "In our tests on 28 metals, its plasma frequencies missed the measured ones by 13% in the median and were mostly too high, most of all in the magnets Fe and FeSn, at 1.7 and 2.6 times the measured."}, "notes": ["BoltzTraP2 interpolated the bands from 852 irreducible k-points. The sums over the Fermi surface are at 300 K, without spin–orbit coupling. The plasma frequency is Drude's, unscreened. All electrons are taken to have one mean free path λ, which isn't calculated. Correlations that make electrons heavier are left out.", "These are the figures of the magnetic order that is given, and can change much with that order.", "The remaining notes are on the crystal's structure and ground state.", "r²SCAN puts the magnetic metals Cr, Fe and Co too low in energy beside many of their compounds, so one that has been made can seem unstable, most of all where that element is among its competing phases.", "r²SCAN can give a metal moments that are too large, or that the real one lacks, and can choose the wrong order."], "caution": "The crystal's structure or ground state is in some doubt; see the notes after the results.", "structure": {"cell": {"a": 4.177, "b": 2.696, "c": 4.488}, "sites": [["Co", "2e", 0.25, 0, 0.1616], ["Ir", "2f", 0.25, 0.5, 0.6789]], "relaxed_in": "r²SCAN", "starting_structure": "a calculated one from the Open Quantum Materials Database"}, "values": {"plasma_frequency_eV": 4.63, "rms_fermi_velocity_1e5_m_per_s": 3.38, "resistivity_times_mean_free_path_1e-16_ohm_m2": 8.43, "lowest_plasma_frequency_eV": 3.17, "highest_plasma_frequency_eV": 5.93, "resistivity_times_mean_free_path_along_best_axis_1e-16_ohm_m2": 5.36, "resistivity_times_mean_free_path_along_worst_axis_1e-16_ohm_m2": 18.4}, "ground_state": {"method": "r²SCAN", "program": "dft", "energy_above_hull_meV_per_atom": 39, "magnetic_order": "antiferromagnetic"}, "notes_on_the_results": {"notes": ["The plasma frequency is 5.93 eV along b, 4.38 along a and 3.17 along c, with a root mean square of 4.63. On their own k-mesh, these sums have 0.91 states per eV and atom at the Fermi level.", "The resistivity times λ is 5.36 × 10⁻¹⁶ Ω m² along b, 8.68 along a and 18.4 along c, with a harmonic mean of 8.43.", "The remaining notes are on the crystal's structure and ground state.", "Another structure of this formula, one from the Materials Project in space group P-6m2, lies 28 meV per atom below the crystal."]}, "run_times": {"this_property": ["r²SCAN single point with band energies, 6 runs (8 atoms, 832 k-points, spin-polarised): from 12 s (bands at 426 k-points) to 23 s (bands at 320 k-points) on 16 vCPUs (AMD EPYC), summing to 1.9 min.", "BoltzTraP2, band interpolation and Boltzmann transport, 3 runs (8 atoms, 22 bands): from 11 s (140 irreducible k-points) to 21 s (852 irreducible k-points) on 4 vCPUs (AMD EPYC), summing to 47 s.", "Together these used 33 vCPU-minutes."]}}